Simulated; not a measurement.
{"formula": "Tl3GaCr2Te6", "space_group": "C2/m", "property": "band gap", "method": {"name": "HSE06, without phonons or spin–orbit coupling", "program": "dft", "known_error": "In our tests HSE06 left no gap in two magnets that are measured to have one of about 1 eV or more."}, "notes": ["The calculation keeps the crystal's symmetry, so it could miss a gap that needs orbitals or charges to order, or atoms to pair.", "The remaining notes are on the crystal's structure and ground state.", "r²SCAN+rVV10 can give a metal moments that are too large, or that the real one lacks, and can choose the wrong order."], "caution": "The crystal's structure or ground state is in some doubt; see the notes after the results.", "values": {"band_gap_eV": 0.0}, "structure": {"cell": {"a": 7.114, "b": 12.329, "c": 8.104, "beta": 107.03}, "sites": [["Tl", "2a", 0, 0, 0], ["Tl", "4g", 0, 0.3357, 0], ["Ga", "2d", 0, 0.5, 0.5], ["Cr", "4h", 0, 0.1669, 0.5], ["Te", "4i", 0.2226, 0, 0.6887], ["Te", "8j", 0.2343, 0.3299, 0.692]], "relaxed_in": "r²SCAN+rVV10", "starting_structure": "a calculated one from the Alexandria database"}, "ground_state": {"method": "r²SCAN+rVV10", "program": "dft", "energy_above_hull_meV_per_atom": 59, "band_gap_eV": 0.0, "band_gap_with_spin_orbit_eV": 0.0, "magnetic_order": "ferromagnetic", "kind_of_order_is_decided_in_this_method": false}, "notes_on_the_results": {"notes": ["Neither spin has a gap at the Fermi level in HSE06.", "The remaining notes are on the crystal's structure and ground state.", "The magnetic order is undecided, since the lowest states are too close to rank with confidence."]}, "run_times": {"this_property": ["HSE06 single point with band energies (12 atoms, 48 k-points, bands at 11 k-points, spin-polarised): 2.2 min on 16 vCPUs (Intel Xeon).", "HSE06 single point with band energies (12 atoms, 48 k-points, bands at 11 k-points, spin-polarised): 87 s on 32 vCPUs (Intel Xeon).", "PBEsol+U single point, 6 runs (12 atoms, 8 k-points, spin-polarised): 5 to 14 s each on 4 vCPUs (Intel Xeon), summing to 56 s.", "PBEsol+U search for the lowest filling of the orbitals (12 atoms, 8 k-points, spin-polarised, light settings): 9 s on 4 vCPUs (Intel Xeon).", "Together these used 87 vCPU-minutes."]}}